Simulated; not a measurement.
{"material": "amorphous Zr₀.₈Sr₀.₂O₁.₈ on GaN", "family": "amorphous insulators on GaN and silicon carbide", "design": {"channel": "GaN", "host": "Zr", "guest": "Sr", "share": 0.2, "nitrogen": 0}, "what": "one cell of amorphous Zr₀.₈Sr₀.₂O₁.₈", "formula": "Sr7Zr28O63", "method": "Quenched from the melt with the learned potential PET-MAD, which also gave the vibrations, and relaxed with its cell in r²SCAN (our DFT code). The gap with vibrations is from one snapshot, so its difference from the gap at rest is noisy. A gap is at Γ. It passes over one filled level for every 20 anions, and up to as many empty ones that are spread over fewer than ten atoms. The optical permittivity is from r²SCAN in VASP.", "check_against_measurements": {"summary": "Barriers for holes were compared with 18 photoemission values from three groups, mostly of simple oxides on GaN. A change of insulator within one group's values was 0.63 eV off, against 1.03 eV for predicting no change, but among the metal oxides alone it was hardly better than predicting no change. Barriers for electrons failed the same check (1.6 eV off, no better than no change), and oxynitrides, the interface's own dipole and the other properties are unchecked.", "properties": {"barrier for holes": {"bar": "missed, with an error in a change of 0.63 eV, where 0.5 was allowed and predicting no change gives 1.03", "least_change_taken_as_resolved": "0.65 eV"}}, "failed": {"barrier for electrons": "an error in a change of 1.63 eV, against a bar of 0.50 and 1.60 for predicting no change"}}, "known_limit": "Against 12 measured cases on GaN and SiC, ten of this method's conduction edges were within about 0.8 eV, as often high as low. MgO's was about 3 eV too low, and that of an oxide of Al and Ti 1.5 eV too high. So a change in the barrier for electrons between insulators was no better than predicting none.", "caveats": ["By our own rule, a cell is partly crystallised if its cations' strongest Bragg peak is over half a perfect crystal's. Glassy ones have 0.15 to 0.4 of it, and some lie between.", "The hybrid's gaps of these glasses can miss those of real films by about 2 eV either way. Silica's is 9.9 eV against a measured 8.9 (Afanas'ev and Stesmans, 2000), and MgO's barriers on GaN are 2.3 eV for holes and 0.1 for electrons, against a measured 1.2 and 2.8 (Supardan and colleagues, 2019)."], "quench_ps": 14.1, "partly_crystallised": false, "density_g_cm3": 4.982, "optical_permittivity_zz": 4.069, "gap_ev": {"r2scan": 4.062, "hse06": 5.139, "dielectric_dependent_pbe0": 5.866, "dielectric_dependent_pbe0_with_vibrations": 5.515}, "cations": {"Sr": {"anions_around": 6.857, "median_bond_angstrom": 2.596}, "Zr": {"anions_around": 6.107, "median_bond_angstrom": 2.104}}, "largest_force_left_ev_angstrom": 0.033, "structure_from_learned_potential": {"lattice_angstrom": [[11.183, 0.0, 0.0], [0.0, 11.183, 0.0], [0.0, 0.0, 11.183]], "sites_fractional": [["Sr", 0.5303, 0.0723, 0.7406], ["Zr", 0.2734, 0.9769, 0.2766], ["Sr", 0.1632, 0.0454, 0.7434], ["Zr", 0.8784, 0.6345, 0.0093], ["Zr", 0.0254, 0.9477, 0.0389], ["O", 0.4861, 0.4974, 0.9768], ["O", 0.156, 0.4559, 0.8919], ["Zr", 0.3217, 0.1146, 0.0331], ["O", 0.7319, 0.2418, 0.045], ["O", 0.7449, 0.1467, 0.6114], ["O", 0.7433, 0.4104, 0.6919], ["O", 0.4132, 0.075, 0.372], ["O", 0.1058, 0.3492, 0.3329], ["Zr", 0.4669, 0.8706, 0.9763], ["O", 0.6579, 0.6277, 0.2635], ["O", 0.9455, 0.9652, 0.6391], ["O", 0.8225, 0.6657, 0.8314], ["O", 0.5836, 0.2656, 0.397], ["Zr", 0.8836, 0.8484, 0.774], ["O", 0.2277, 0.8526, 0.6649], ["Zr", 0.304, 0.4973, 0.9851], ["O", 0.0197, 0.4756, 0.6554], ["Sr", 0.9913, 0.1534, 0.2994], ["O", 0.8527, 0.9413, 0.9221], ["Zr", 0.1914, 0.4181, 0.7131], ["O", 0.7633, 0.6581, 0.5927], ["Zr", 0.342, 0.9206, 0.5402], ["Zr", 0.5983, 0.7621, 0.6304], ["O", 0.2972, 0.6727, 0.9117], ["O", 0.4945, 0.7945, 0.8098], ["O", 0.246, 0.5076, 0.1494], ["O", 0.6455, 0.8964, 0.2317], ["O", 0.2331, 0.1433, 0.205], ["O", 0.0456, 0.658, 0.9439], ["O", 0.0654, 0.8843, 0.8611], ["Zr", 0.8562, 0.5521, 0.6973], ["Zr", 0.5232, 0.7723, 0.2926], ["O", 0.9428, 0.5923, 0.4189], ["O", 0.5839, 0.2872, 0.8382], ["O", 0.7992, 0.0971, 0.3951], ["Zr", 0.6039, 0.589, 0.0896], ["O", 0.9236, 0.7906, 0.1007], ["O", 0.1727, 0.6126, 0.4114], ["O", 0.1353, 0.2563, 0.7681], ["Zr", 0.4121, 0.2215, 0.4732], ["Zr", 0.0507, 0.4531, 0.4659], ["Zr", 0.7601, 0.897, 0.0869], ["Zr", 0.7992, 0.986, 0.5366], ["O", 0.5681, 0.5909, 0.7155], ["O", 0.5157, 0.9234, 0.5877], ["Zr", 0.778, 0.6606, 0.4103], ["O", 0.7146, 0.4664, 0.4357], ["O", 0.229, 0.608, 0.6853], ["O", 0.3819, 0.9636, 0.1207], ["O", 0.1427, 0.8953, 0.1661], ["O", 0.8187, 0.2963, 0.2741], ["Zr", 0.5807, 0.3231, 0.0141], ["Zr", 0.3293, 0.5739, 0.485], ["O", 0.4108, 0.7095, 0.5842], ["O", 0.3299, 0.0923, 0.5989], ["O", 0.4689, 0.4523, 0.5269], ["O", 0.037, 0.2868, 0.123], ["O", 0.2283, 0.4117, 0.5366], ["O", 0.1314, 0.0989, 0.9725], ["Sr", 0.0561, 0.7936, 0.5027], ["Zr", 0.2333, 0.3332, 0.2176], ["Zr", 0.5555, 0.4516, 0.3553], ["O", 0.479, 0.1925, 0.0751], ["O", 0.7264, 0.8865, 0.686], ["O", 0.3705, 0.0137, 0.891], ["O", 0.994, 0.7168, 0.6954], ["O", 0.3717, 0.8395, 0.3622], ["O", 0.5093, 0.2466, 0.621], ["O", 0.4367, 0.5986, 0.3412], ["O", 0.3675, 0.3404, 0.3336], ["O", 0.8478, 0.8312, 0.4351], ["O", 0.614, 0.9579, 0.9875], ["Zr", 0.3994, 0.6414, 0.7593], ["Sr", 0.1015, 0.6648, 0.2016], ["Sr", 0.6167, 0.1184, 0.2399], ["Zr", 0.7683, 0.2745, 0.4622], ["O", 0.9271, 0.3438, 0.925], ["O", 0.483, 0.7326, 0.1077], ["O", 0.9362, 0.5288, 0.1431], ["O", 0.5712, 0.4207, 0.1769], ["O", 0.3749, 0.4498, 0.7732], ["O", 0.2741, 0.3055, 0.0243], ["Zr", 0.1367, 0.7249, 0.8067], ["Sr", 0.7966, 0.2267, 0.8103], ["O", 0.6137, 0.7525, 0.4506], ["Zr", 0.8651, 0.3604, 0.1144], ["O", 0.8958, 0.0222, 0.1372], ["Zr", 0.5528, 0.4035, 0.6957], ["Zr", 0.0917, 0.2869, 0.9474], ["O", 0.7151, 0.7258, 0.0376], ["O", 0.9358, 0.3142, 0.4949], ["O", 0.18, 0.9636, 0.4273], ["O", 0.7406, 0.4882, 0.019]]}, "structure_after_r2scan": {"lattice_angstrom": [[11.271, -0.151, -0.36], [-0.151, 10.491, 0.164], [-0.36, 0.164, 11.785]], "sites_fractional": [["Sr", 0.518, 0.0565, 0.7513], ["Zr", 0.2723, 0.97, 0.2745], ["Sr", 0.1784, 0.0392, 0.7526], ["Zr", 0.8625, 0.6297, 0.0036], ["Zr", 0.0213, 0.96, 0.0412], ["O", 0.4798, 0.4938, 0.9882], ["O", 0.1775, 0.4839, 0.8875], ["Zr", 0.3176, 0.1203, 0.0401], ["O", 0.7291, 0.2222, 0.0281], ["O", 0.7716, 0.131, 0.6361], ["O", 0.7428, 0.398, 0.6843], ["O", 0.3747, 0.0881, 0.3937], ["O", 0.0995, 0.3249, 0.3398], ["Zr", 0.4457, 0.864, 0.9734], ["O", 0.6666, 0.6299, 0.2626], ["O", 0.9652, 0.9586, 0.6526], ["O", 0.8227, 0.6583, 0.8309], ["O", 0.5755, 0.2593, 0.3984], ["Zr", 0.8937, 0.8525, 0.7829], ["O", 0.2722, 0.8551, 0.6655], ["Zr", 0.3097, 0.525, 0.0118], ["O", 0.0202, 0.4702, 0.6408], ["Sr", 0.961, 0.1369, 0.3189], ["O", 0.8514, 0.9709, 0.9072], ["Zr", 0.2025, 0.4255, 0.7079], ["O", 0.778, 0.6451, 0.5851], ["Zr", 0.3506, 0.9323, 0.5258], ["Zr", 0.6061, 0.7573, 0.6012], ["O", 0.3055, 0.7031, 0.9182], ["O", 0.4809, 0.8149, 0.8123], ["O", 0.2375, 0.5265, 0.1601], ["O", 0.654, 0.9107, 0.2062], ["O", 0.2422, 0.1466, 0.2003], ["O", 0.0414, 0.6341, 0.9817], ["O", 0.0668, 0.8736, 0.8804], ["Zr", 0.8663, 0.543, 0.7018], ["Zr", 0.5355, 0.7838, 0.278], ["O", 0.9459, 0.5797, 0.4003], ["O", 0.5708, 0.2869, 0.8326], ["O", 0.7707, 0.0975, 0.4191], ["Zr", 0.6086, 0.585, 0.0974], ["O", 0.9112, 0.8002, 0.0784], ["O", 0.1712, 0.5984, 0.4126], ["O", 0.1443, 0.2637, 0.7835], ["Zr", 0.4103, 0.2392, 0.4902], ["Zr", 0.0432, 0.4309, 0.4652], ["Zr", 0.751, 0.9174, 0.063], ["Zr", 0.8164, 0.9721, 0.5444], ["O", 0.5631, 0.6107, 0.7055], ["O", 0.524, 0.9254, 0.5842], ["Zr", 0.7879, 0.6539, 0.4105], ["O", 0.7119, 0.4652, 0.4394], ["O", 0.2065, 0.6226, 0.7056], ["O", 0.3691, 0.9527, 0.1215], ["O", 0.1296, 0.8976, 0.1708], ["O", 0.8197, 0.2766, 0.2443], ["Zr", 0.5825, 0.3203, 0.9981], ["Zr", 0.3368, 0.5519, 0.4492], ["O", 0.4031, 0.7005, 0.5544], ["O", 0.3382, 0.107, 0.6079], ["O", 0.4746, 0.4418, 0.5243], ["O", 0.0474, 0.3062, 0.1149], ["O", 0.2297, 0.3933, 0.5427], ["O", 0.1281, 0.1118, 0.9757], ["Sr", 0.0792, 0.7637, 0.5367], ["Zr", 0.2147, 0.3375, 0.2202], ["Zr", 0.5616, 0.4463, 0.3421], ["O", 0.4796, 0.1919, 0.0715], ["O", 0.7411, 0.8691, 0.6756], ["O", 0.3528, 0.0195, 0.9], ["O", 0.996, 0.7065, 0.7228], ["O", 0.4017, 0.8564, 0.3515], ["O", 0.5512, 0.2392, 0.6117], ["O", 0.4514, 0.6031, 0.3301], ["O", 0.3547, 0.3693, 0.3441], ["O", 0.8773, 0.8323, 0.4437], ["O", 0.5985, 0.9625, 0.9705], ["Zr", 0.3808, 0.6835, 0.7292], ["Sr", 0.071, 0.6645, 0.2184], ["Sr", 0.6374, 0.1444, 0.2378], ["Zr", 0.7381, 0.2633, 0.5119], ["O", 0.9288, 0.3598, 0.9134], ["O", 0.4784, 0.7196, 0.1084], ["O", 0.9039, 0.529, 0.147], ["O", 0.5823, 0.4032, 0.1801], ["O", 0.3809, 0.4647, 0.7433], ["O", 0.2724, 0.325, 0.0373], ["Zr", 0.1272, 0.6935, 0.8511], ["Sr", 0.7923, 0.2059, 0.8272], ["O", 0.6349, 0.7709, 0.4352], ["Zr", 0.8656, 0.3455, 0.1032], ["O", 0.8947, 0.0384, 0.127], ["Zr", 0.5516, 0.4126, 0.6924], ["Zr", 0.0962, 0.3089, 0.9446], ["O", 0.7047, 0.7283, 0.0277], ["O", 0.9126, 0.3016, 0.4858], ["O", 0.1894, 0.9203, 0.4193], ["O", 0.7227, 0.475, 0.0092]]}, "run_times": ["r²SCAN and HSE06 on the channel's crystal in our DFT code (4 atoms): 11 s on 16 vCPUs (Intel Xeon).", "melt, quench and vibrations of the glass with PET-MAD, 6 runs (98 atoms): 1,783 to 4,442 s each on 4 vCPUs (AMD EPYC).", "r²SCAN relaxation of the glass in our DFT code, 6 runs (98 atoms): 86 to 854 s each on 16 vCPUs (AMD EPYC).", "levels of the glass in our DFT code, once with HSE06 and twice with dielectric-dependent PBE0, 6 runs (98 atoms): 192 to 297 s each on 16 vCPUs (AMD EPYC, Intel Xeon).", "melt and quench of the insulator on the channel with PET-MAD, 10 runs (275 atoms): 1,484 to 3,300 s each on 16 vCPUs (AMD EPYC).", "r²SCAN relaxation of the stack in our DFT code, 10 runs (365 atoms): 308 to 702 s each on 16 vCPUs (AMD EPYC, Intel Xeon)."]}